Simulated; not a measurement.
{"formula": "Zr4VFe5", "space_group": "P4/mmm", "property": "plasma frequency and Fermi velocity", "method": {"name": "r²SCAN", "program": "The DFT code and BoltzTraP2 26.3.1", "known_error": "In our tests on 28 metals, its plasma frequencies missed the measured ones by 13% in the median and were mostly too high, most of all in the magnets Fe and FeSn, at 1.7 and 2.6 times the measured."}, "notes": ["BoltzTraP2 interpolated the bands from 840 irreducible k-points. The sums over the Fermi surface are at 300 K, without spin–orbit coupling. The plasma frequency is Drude's, unscreened. All electrons are taken to have one mean free path λ, which isn't calculated. Correlations that make electrons heavier are left out.", "These are the figures of the magnetic order that is given, and can change much with that order.", "The remaining notes are on the crystal's structure and ground state.", "r²SCAN puts the magnetic metals Cr, Fe and Co too low in energy beside many of their compounds, so one that has been made can seem unstable, most of all where that element is among its competing phases.", "r²SCAN can give a metal moments that are too large, or that the real one lacks, and can choose the wrong order."], "caution": "The crystal's structure or ground state is in some doubt; see the notes after the results.", "values": {"plasma_frequency_eV": 3.67, "rms_fermi_velocity_1e5_m_per_s": 3.74, "resistivity_times_mean_free_path_1e-16_ohm_m2": 15.4, "lowest_plasma_frequency_eV": 2.08, "highest_plasma_frequency_eV": 4.24, "resistivity_times_mean_free_path_along_best_axis_1e-16_ohm_m2": 11.6, "resistivity_times_mean_free_path_along_worst_axis_1e-16_ohm_m2": 45.9, "spin_polarisation_of_current_percent": 32}, "structure": {"cell": {"a": 3.157, "c": 15.882}, "sites": [["Zr", "2g", 0, 0, 0.1974], ["Zr", "2g", 0, 0, 0.4], ["V", "1a", 0, 0, 0], ["Fe", "1d", 0.5, 0.5, 0.5], ["Fe", "2h", 0.5, 0.5, 0.0866], ["Fe", "2h", 0.5, 0.5, 0.2982]], "relaxed_in": "r²SCAN", "starting_structure": "a guess, made by putting other elements into a known structure and scaling its cell"}, "ground_state": {"method": "r²SCAN", "program": "dft", "energy_above_hull_meV_per_atom": 140, "magnetic_order": "ferrimagnetic", "kind_of_order_is_decided_in_this_method": false}, "notes_on_the_results": {"notes": ["The plasma frequency is 4.24 eV in the ab plane and 2.08 along c, with a root mean square of 3.67.", "The resistivity times λ is 11.6 × 10⁻¹⁶ Ω m² in the ab plane and 45.9 along c, with a harmonic mean of 15.4.", "The mean plasma frequency is 2.98 eV for the majority spin and 2.14 eV for the minority spin, which add in squares. In these sums the two spins have 0.29 and 0.29 states per eV and atom, with root-mean-square velocities of 4.28 and 3.09 × 10⁵ m/s. With one relaxation time, the current's spin polarisation is 32%, in favour of the majority spin.", "The remaining notes are on the crystal's structure and ground state.", "The magnetic order is undecided, since the lowest states are too close to rank with confidence."]}, "run_times": {"this_property": ["r²SCAN single point with band energies, 8 runs (10 atoms, 576 k-points, spin-polarised): from 23 s (bands at 63 k-points) to 48 s (bands at 320 k-points) on 16 vCPUs (AMD EPYC), summing to 4.3 min.", "BoltzTraP2, band interpolation and Boltzmann transport, 4 runs (10 atoms, 22 bands): from 4 s (63 irreducible k-points) to 10 s (840 irreducible k-points) on 4 vCPUs (AMD EPYC), summing to 25 s.", "Together these used 70 vCPU-minutes."]}}